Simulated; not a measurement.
{"formula": "ZnTaO3F", "space_group": "P-1", "property": "point defect", "of": {"defect": "Al on Zn's site"}, "method": {"name": "r²SCAN supercell at one k-point, searched from several starting structures in PBEsol, corrected for its size, and set against HSE06's band edges", "program": "VASP 6.6.1, with our DFT code for the band edges and the permittivity, and pydefect 0.10.1 for the correction"}, "notes": ["Charges from +1 to −1 were calculated, in a supercell of 72 atoms whose images lie 9.9 Å apart. There, at one mean-value k-point, away from Γ, VASP relaxed eleven defect structures with PBEsol, and then, with r²SCAN, the best at each charge that the defect held. A relaxation stops, often at its first step in the second functional, once it is predicted to gain under 4 meV more in the first or 8 meV in the second, and that gain is counted. One that runs out of steps may have up to 50 meV left. The size correction (after Kumagai and Oba) uses a static permittivity of 8.0 to 17.6 by axis.", "Only the nearest neighbours are listed, so longer bonds may be left out. In such a compound of Ta, HSE06's gap may be too wide as well as too narrow, and the levels' depths err with it. The edges' error also passes into the formation energies of charged states, and of those with a shallow or localised carrier.", "The remaining notes are on the crystal's structure and ground state.", "In a wide-gap oxide of Ti, V, Nb, Ta, Mo or W, the gap in r²SCAN is typically 0 to 15% below the measured edge of absorption, by our tests."], "caution": "Some of these results are doubtful; see the notes after them.", "values": {"host_band_gap_eV": 5.98, "stable_charges": [1, 0], "further_charges_may_be_stable": true, "transition_levels": [{"charges": "+1/0", "above_valence_band_eV": 4.83, "below_conduction_band_eV": 1.14, "kind": "electron localised at the defect"}], "formation_energy_with_fermi_level_at_valence_band_top_eV": {"+1": -2.86, "0": 1.97}, "formation_energy_with_fermi_level_in_mid_gap_eV": 0.13, "growth_for_these_energies": {"favours_the_defect": "most", "chemical_potentials_from_elements_at_0_K_eV": {"Al": -3.82, "Zn": 0.0}, "in_equilibrium_with": ["the phases into which the crystal would decompose, in its place", "elemental Zn", "solid ZnF₂ from the Materials Project", "solid AlF₃ from the Materials Project"]}, "unpaired_electrons": {"+1": 0, "0": 1}, "capture_of_a_carrier": {"charge_before": 0, "captures": "hole", "zero_phonon_line_eV": 4.83, "relaxation_energy_eV": 0.89, "mean_phonon_energy_meV": 88, "huang_rhys_factor": null, "classical_barrier_to_nonradiative_capture_eV": 4.37, "emission_peak_if_radiative_eV": 3.94, "emission_width_at_300_K_eV": 0.68}}, "structure": {"cell": {"a": 3.788, "b": 6.655, "c": 6.503, "alpha": 69.05, "beta": 88.51, "gamma": 87.3}, "sites": [["Zn", "2i", 0.1253, 0.3488, 0.2076], ["Ta", "2i", 0.2494, 0.1603, 0.7856], ["O", "2i", 0.212, 0.384, 0.9021], ["O", "2i", 0.2431, 0.3097, 0.4955], ["O", "2i", 0.2504, 0.9191, 0.1417], ["F", "2i", 0.2679, 0.8665, 0.739]], "relaxed_in": "r²SCAN", "starting_structure": "a calculated one from the Open Quantum Materials Database"}, "ground_state": {"method": "r²SCAN", "program": "our DFT code", "energy_above_hull_meV_per_atom": 33, "magnetic_order": "none"}, "notes_on_the_results": {"notes": ["Aligned by the mean electrostatic potential, HSE06's valence-band top lies 0.87 eV below r²SCAN's, and its conduction-band bottom 0.38 eV above r²SCAN's, whose gap is 4.72 eV with the supercell's settings. These values leave out spin–orbit coupling, which narrows the ground state's gap by 0.02 eV. Unless it is said below, a deep level stays put while those edges move, so its depth changes by that edge's shift.", "At the level (+1/0) the electron is localised on a single Ta (one with 1 F and 5 O neighbours). Its energy is taken from the orbital that it fills, in the distorted cell with that orbital empty, since r²SCAN would spread it out, and moves with the conduction-band bottom from r²SCAN to HSE06. It isn't known whether the defect can turn negative, since no starting structure put a second electron into the first one's distortion.", "At a charge of +1, it has 3 O at 1.79 to 1.92 Å and 2 F at 1.79 to 1.94 Å, where Zn had 3 O at 1.86 to 2.06 Å and 1 F at 2.05 Å. At a charge of 0 the defect has the localised electron. 76% of its orbital is on one Ta. The Ta's 5 bonds to O, of 1.79 to 2.30 Å, lengthen by between 0.01 and 0.13 Å, and its bond to F, of 2.12 Å, shortens by 0.02 Å. Farther out, one F at 5.30 Å moves most, by 0.49 Å outwards.", "These energies put the crystal 33 meV per atom above its competing phases of other formulas, so it is taken as level with them, which narrows the chemical potentials' range or fixes them.", "At a charge of 0 the defect can capture a hole from the valence-band top, which frees 4.83 eV. The atoms then move, by 6.1 amu^½ Å in mass-weighted distance, and give 0.89 eV to phonons, so the emission peaks at 3.94 eV. Of that relaxation, 0.34 eV is the correction for the cell's size, mostly for the ions' polarisation beyond it. The motion and its forces are only those within the cell. By the forces that set off that motion, the phonons' mean energy is 88 meV, and so the Huang–Rhys factor is 10. That makes the band 0.66 eV wide at half its height in the cold, and 0.68 eV at 300 K. The two states' parabolas cross 4.4 eV up, which is the classical barrier to capture without light. Any error in HSE06's gap passes into these energies. Stiff modes rule the phonons' mean energy, and far softer ones the atoms' motion, so that Huang–Rhys factor can't be trusted. The hole is taken from its band's edge, though by this method it first traps itself in this crystal, by 0.71 eV, which would lower the zero-phonon line by as much. In our tests in GaN, this method's emission peaks were 0.15 to 0.9 eV too low.", "At a charge of −1 the extra electrons spread widely from each of the search's usual starting structures that settled in PBEsol, whose conduction band lies too low. So four distorted starting structures were relaxed again at a k-point where that band lies 0.09 eV higher. None gave a settled structure with those electrons localised in the gap. A DX centre isn't ruled out.", "By this method an electron also traps itself in the perfect crystal, by 0.56 eV, so no more than the rest of its depth binds it to the defect.", "F₂ and O₂ are taken as no richer than at 1000 K and 1 bar, and all else is at 0 K. With the Fermi level less than 2.86 eV above the valence-band top its energy is below zero, so it would form until it had pushed the Fermi level back."], "on_the_method": {"known_error": "Twenty donors' levels were 0.15 eV from measured ones on average, but the seven deeper than 0.1 eV were 0.4 off and the worst 1.4; formation energies were 0.5 eV off for Schottky and Frenkel pairs, nearly all in halides, and a like calculation of neutral oxygen vacancies was 0.8 eV off."}}, "run_times": {"this_property": ["Our DFT code, r²SCAN single point (12 atoms, 54 k-points): 10 s on 4 vCPUs (AMD EPYC).", "Our DFT code, HSE06 single point with band energies (12 atoms, 45 k-points, bands at 8 k-points): 94 s on 16 vCPUs (AMD EPYC).", "Our DFT code, r²SCAN single point with band energies (12 atoms, 128 k-points, bands at 4 k-points): 14 s on 4 vCPUs (AMD EPYC).", "Our DFT code, r²SCAN DFPT Γ-point phonons, permittivity and Born charges with their ground state (12 atoms, 54 k-points, further k-points of its own for the field's response): 24 s on 16 vCPUs (AMD EPYC).", "pydefect, finite-size charge corrections, 21 runs: 2 to 4 s each on 4 vCPUs, summing to 55 s.", "Its runs, timed or not, include those on the perfect crystal, and any on an element, but not those behind its hull of competing phases."]}}